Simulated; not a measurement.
{"formula": "Sr2GaSiP", "space_group": "P2_1/m", "property": "band gap under pressure", "method": {"name": "r²SCAN+rVV10, from cells of slightly less and more volume with the shape and atoms relaxed, at 0 K", "program": "dft", "known_error": "In our tests of r²SCAN on nine mostly stiff crystals without moments, the gap's dE/d ln V was on average 1.0 eV from the measured one and its dE/dP 7 meV per GPa, though a soft crystal's error per GPa can be many times that."}, "caution": "The crystal's structure or ground state is in some doubt; see the notes after the results.", "structure": {"cell": {"a": 7.446, "b": 4.199, "c": 9.317, "beta": 107.5}, "sites": [["Sr", "2e", 0.1842, 0.25, 0.4029], ["Sr", "2e", 0.231, 0.25, 0.964], ["Ga", "2e", 0.5024, 0.25, 0.7344], ["Si", "2e", 0.68, 0.25, 0.3004], ["P", "2e", 0.823, 0.25, 0.8232]], "relaxed_in": "r²SCAN+rVV10", "starting_structure": "a calculated one from the Alexandria database"}, "values": {"gap_slope_with_pressure_meV_per_GPa": -42.0, "gap_slope_with_log_volume_eV": 1.7, "least_direct_gap_slope_with_log_volume_eV": 2.24, "hydrostatic_bulk_modulus_GPa": 40.4}, "ground_state": {"method": "r²SCAN+rVV10", "program": "dft", "energy_above_hull_meV_per_atom": 102, "band_gap_eV": 0.13, "magnetic_order": "none"}, "notes_on_the_results": {"notes": ["With 1% less and more volume (steps of 0.01 in ln V), and the shape and atoms relaxed, the pressure changes by +0.41 and −0.40 GPa, which is a bulk modulus of 40.4 GPa. Each 1% of volume changes a by 0.40%, b by 0.22% and c by 0.44%, and the angles too.", "The r²SCAN+rVV10 gap changes by −17 meV when squeezed and by +17 meV when stretched, so dE/d ln V is 1.70 eV and dE/dP is −42.0 meV per GPa.", "The least direct gap changes by −23 meV when squeezed and by +22 meV when stretched, so its dE/d ln V is 2.24 eV and its dE/dP is −55.6 meV per GPa.", "The remaining notes are on the crystal's structure and ground state.", "In r²SCAN+rVV10, a gap as narrow as this crystal's is often half the real one, or less."]}, "run_times": {"this_property": ["r²SCAN+rVV10 relaxation in a fixed cell, 9 runs (10 atoms, 144 k-points): from 7 s (1 step) to 19 s (4 steps) on 16 vCPUs (AMD EPYC), summing to 1.7 min.", "r²SCAN+rVV10 single point with band energies, 3 runs (10 atoms): from 7 s (90 k-points, bands at 119 k-points) to 12 s (90 k-points, bands at 159 k-points) on 16 vCPUs (AMD EPYC), summing to 28 s.", "Together these used 35 vCPU-minutes."]}}